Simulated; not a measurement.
{"series": "Ions by the loss of H from CH2Clₙ, in the gas", "what_changes": "the number of Cl ligands, n", "about": "These values are gathered from the members' own records, and the series may have further members that aren't given here. A pair of members is compared in the methods that have both. The methods disagree on it if two put it in opposite orders, each by more than any stated margin, and it's otherwise too close to tell if one is within that margin. Signs are counted likewise. A percentage is null where the mean size is within the margin. Agreement between methods doesn't show that they're right.", "quantities": [{"quantity": "the threshold at 0 K of dissociative attachment, with the electron on what is lost, in eV", "methods_and_checks": ["A threshold is the least energy that an electron has to bring for the parts at rest, with no barrier or resonance calculated, and a negative one means that the step gives out energy. Single points in PySCF, in a triple-zeta basis with diffuse functions (quadruple zeta for CCSD(T)), on ωB97X-D3(BJ) structures, with a shared spin–orbit shift and, unless the value is vertical, zero-point energy. A member may never have been made. Each ion has the lowest form that any start reached. Other isomers weren't searched for, and may lie lower. Thresholds of attachment aren't checked against measurements."], "members": [{"member": "e⁻ + CH2 → CH + H⁻", "ωB97M-V": 3.53, "PBE0-D3(BJ)": 3.92, "r²SCAN-D4": 4.01, "B2GP-PLYP-D3(BJ)": 3.81, "CCSD(T)": 3.56}, {"member": "e⁻ + CH2Cl → CHCl + H⁻", "note": "The methods disagree on the spin of CHCl: the triplet is lower in PBE0-D3(BJ), by up to 0.04 eV. The relaxed CHCl is taken as the singlet in every method. In the reference determinant of CCSD(T), CHCl is a mixture of spins (⟨S²⟩ is 0.42, against 0.00 for a pure singlet), which makes CCSD(T) less sure.", "ωB97M-V": 3.53, "PBE0-D3(BJ)": 3.92, "r²SCAN-D4": 3.73, "B2GP-PLYP-D3(BJ)": 3.88, "CCSD(T)": 3.61}, {"member": "e⁻ + CH2Cl2 → CHCl2 + H⁻", "ωB97M-V": 3.28, "PBE0-D3(BJ)": 3.28, "r²SCAN-D4": 3.12, "B2GP-PLYP-D3(BJ)": 3.46, "CCSD(T)": 3.35}], "agreement": {"margin": 0.05, "all methods": {"on_each_member's_sign": {"agree": 3, "disagree": 0}, "on_each_pair's_order": {"agree": 2, "disagree": 1}}, "PBE0-D3(BJ) against ωB97M-V": {"on_each_member's_sign": {"agree": 3, "disagree": 0}, "on_each_pair's_order": {"agree": 2, "disagree": 0, "too_close_to_tell": 1}, "mean_difference": 0.26, "mean_absolute_difference_as_percent_of_the_mean_size": 7.5, "mean_absolute_difference_in_changes_between_members_as_percent_of_their_mean_size": 156.0}, "r²SCAN-D4 against ωB97M-V": {"on_each_member's_sign": {"agree": 3, "disagree": 0}, "on_each_pair's_order": {"agree": 2, "disagree": 0, "too_close_to_tell": 1}, "mean_difference": 0.173, "mean_absolute_difference_as_percent_of_the_mean_size": 8.1, "mean_absolute_difference_in_changes_between_members_as_percent_of_their_mean_size": 256.0}, "B2GP-PLYP-D3(BJ) against ωB97M-V": {"on_each_member's_sign": {"agree": 3, "disagree": 0}, "on_each_pair's_order": {"agree": 2, "disagree": 0, "too_close_to_tell": 1}, "mean_difference": 0.27, "mean_absolute_difference_as_percent_of_the_mean_size": 7.8, "mean_absolute_difference_in_changes_between_members_as_percent_of_their_mean_size": 68.0}, "CCSD(T) against ωB97M-V": {"on_each_member's_sign": {"agree": 3, "disagree": 0}, "on_each_pair's_order": {"agree": 2, "disagree": 0, "too_close_to_tell": 1}, "mean_difference": 0.06, "mean_absolute_difference_as_percent_of_the_mean_size": 1.7, "mean_absolute_difference_in_changes_between_members_as_percent_of_their_mean_size": 20.0}}}, {"quantity": "the threshold at 0 K of dissociative ionisation, in eV", "methods_and_checks": ["A threshold is the least energy that an electron has to bring for the parts at rest, with no barrier or resonance calculated, and a negative one means that the step gives out energy. Single points in PySCF, in a triple-zeta basis with diffuse functions (quadruple zeta for CCSD(T)), on ωB97X-D3(BJ) structures, with a shared spin–orbit shift and, unless the value is vertical, zero-point energy. A member may never have been made. Each ion has the lowest form that any start reached. Other isomers weren't searched for, and may lie lower. The check that follows covers only the members that are marked as within it. On 16 measured thresholds of dissociative ionisation (of halomethanes, three hydrides and three carbonyls), ωB97M-V is off by a mean of 0.25 eV (2.1%), which passes the limit of 3% that was set beforehand, as do its trends."], "members": [{"member": "e⁻ + CH2 → CH⁺ + H + 2 e⁻", "ωB97M-V": 14.96, "PBE0-D3(BJ)": 15.49, "r²SCAN-D4": 15.64, "B2GP-PLYP-D3(BJ)": 15.1, "CCSD(T)": 14.87}, {"member": "e⁻ + CH2Cl → CHCl⁺ + H + 2 e⁻", "ωB97M-V": 13.44, "PBE0-D3(BJ)": 13.49, "r²SCAN-D4": 13.5, "B2GP-PLYP-D3(BJ)": 13.39, "CCSD(T)": 13.45}], "agreement": {"margin": 0.05, "all methods": {"on_each_member's_sign": {"agree": 2, "disagree": 0}, "on_each_pair's_order": {"agree": 1, "disagree": 0}}, "PBE0-D3(BJ) against ωB97M-V": {"on_each_member's_sign": {"agree": 2, "disagree": 0}, "on_each_pair's_order": {"agree": 1, "disagree": 0}, "mean_difference": 0.29, "mean_absolute_difference_as_percent_of_the_mean_size": 2.0, "mean_absolute_difference_in_changes_between_members_as_percent_of_their_mean_size": 31.6}, "r²SCAN-D4 against ωB97M-V": {"on_each_member's_sign": {"agree": 2, "disagree": 0}, "on_each_pair's_order": {"agree": 1, "disagree": 0}, "mean_difference": 0.37, "mean_absolute_difference_as_percent_of_the_mean_size": 2.6, "mean_absolute_difference_in_changes_between_members_as_percent_of_their_mean_size": 40.8}, "B2GP-PLYP-D3(BJ) against ωB97M-V": {"on_each_member's_sign": {"agree": 2, "disagree": 0}, "on_each_pair's_order": {"agree": 1, "disagree": 0}, "mean_difference": 0.045, "mean_absolute_difference_as_percent_of_the_mean_size": 0.7, "mean_absolute_difference_in_changes_between_members_as_percent_of_their_mean_size": 12.5}, "CCSD(T) against ωB97M-V": {"on_each_member's_sign": {"agree": 2, "disagree": 0}, "on_each_pair's_order": {"agree": 1, "disagree": 0}, "mean_difference": -0.04, "mean_absolute_difference_as_percent_of_the_mean_size": 0.4, "mean_absolute_difference_in_changes_between_members_as_percent_of_their_mean_size": 6.6}}}, {"quantity": "the threshold at 0 K of dissociative attachment, with the electron on what remains, in eV", "methods_and_checks": ["A threshold is the least energy that an electron has to bring for the parts at rest, with no barrier or resonance calculated, and a negative one means that the step gives out energy. Single points in PySCF, in a triple-zeta basis with diffuse functions (quadruple zeta for CCSD(T)), on ωB97X-D3(BJ) structures, with a shared spin–orbit shift and, unless the value is vertical, zero-point energy. A member may never have been made. Each ion has the lowest form that any start reached. Other isomers weren't searched for, and may lie lower. Thresholds of attachment aren't checked against measurements."], "members": [{"member": "e⁻ + CH2 → CH⁻ + H", "ωB97M-V": 3.06, "PBE0-D3(BJ)": 3.11, "r²SCAN-D4": 3.16, "B2GP-PLYP-D3(BJ)": 3.13, "CCSD(T)": 3.09}, {"member": "e⁻ + CH2Cl → CHCl⁻ + H", "ωB97M-V": 3.13, "PBE0-D3(BJ)": 3.15, "r²SCAN-D4": 3.12, "B2GP-PLYP-D3(BJ)": 3.14, "CCSD(T)": 3.1}], "agreement": {"margin": 0.05, "all methods": {"on_each_member's_sign": {"agree": 2, "disagree": 0}, "on_each_pair's_order": {"agree": 0, "disagree": 0, "too_close_to_tell": 1}}, "PBE0-D3(BJ) against ωB97M-V": {"on_each_member's_sign": {"agree": 2, "disagree": 0}, "on_each_pair's_order": {"agree": 0, "disagree": 0, "too_close_to_tell": 1}, "mean_difference": 0.035, "mean_absolute_difference_as_percent_of_the_mean_size": 1.1, "mean_absolute_difference_in_changes_between_members_as_percent_of_their_mean_size": 42.9}, "r²SCAN-D4 against ωB97M-V": {"on_each_member's_sign": {"agree": 2, "disagree": 0}, "on_each_pair's_order": {"agree": 0, "disagree": 0, "too_close_to_tell": 1}, "mean_difference": 0.045, "mean_absolute_difference_as_percent_of_the_mean_size": 1.8, "mean_absolute_difference_in_changes_between_members_as_percent_of_their_mean_size": 157.1}, "B2GP-PLYP-D3(BJ) against ωB97M-V": {"on_each_member's_sign": {"agree": 2, "disagree": 0}, "on_each_pair's_order": {"agree": 0, "disagree": 0, "too_close_to_tell": 1}, "mean_difference": 0.04, "mean_absolute_difference_as_percent_of_the_mean_size": 1.3, "mean_absolute_difference_in_changes_between_members_as_percent_of_their_mean_size": 85.7}, "CCSD(T) against ωB97M-V": {"on_each_member's_sign": {"agree": 2, "disagree": 0}, "on_each_pair's_order": {"agree": 0, "disagree": 0, "too_close_to_tell": 1}, "mean_difference": 0.0, "mean_absolute_difference_as_percent_of_the_mean_size": 1.0, "mean_absolute_difference_in_changes_between_members_as_percent_of_their_mean_size": 85.7}}}]}